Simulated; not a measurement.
{"formula": "Li4GeIrO6", "space_group": "C2", "property": "orbital make-up of the electronic states", "method": {"name": "r²SCAN, with Löwdin's projections of the states", "program": "our DFT code", "known_error": "In our tests on 61 crystals, our DFT code and VASP agreed within 0.05 eV on a centre and 1 point on a share nine times in ten, but another choice of orbitals often changes a share by 10 to 60% of itself, and typically moves a centre by 0.1 eV, or by 0.3 for an early metal's d and 0.7 for a metal's p."}, "notes": ["Our DFT code projects the states on free atoms' orbitals, made orthogonal by Löwdin's method, and our own script averages over energy, so counts and shares are approximate.", "A shell's centre is the mean energy of the middle 80% of its filled states, over all its element's atoms, and its marks are the means around their 10% and 90% points. Its count includes its share of the bonds, so a formally empty shell has one too.", "What a shell has below the lowest energy that is counted, as in the 2s bands of N, O and F, is left out, so its count can be short.", "Energies are from the valence-band top, and states are counted down to −12 eV, or −17 for Ge 4s. A shell may have gaps between its marks, so its centre is a mean and needn't be a level. Weight in a distant band can pull a mark far out, and the centre too.", "The shares of the highest filled and the lowest empty state are means over any states that are degenerate with them. Those within 0.3 eV can differ, since a flatter band nearby can outweigh that state.", "The rest of the states lies in shells that aren't named, such as most elements' outer s, or in no orbital, as between the atoms. Most metals' empty p shells aren't projected on, so their neighbours' counts and shares take in part of that weight.", "These states are calculated without spin–orbit coupling, which would split Ir 5d, and could mix or swap the make-up of the band edges.", "The remaining notes are on the crystal's structure and ground state.", "The ground state's two gaps alone don't show whether spin–orbit coupling has inverted the bands.", "The magnetic orders were compared without spin–orbit coupling, which is strong on Ir, and can change which is lowest.", "r²SCAN can choose the wrong magnetic order, or give one to a crystal that really has none."], "caution": "The crystal's structure or ground state is in some doubt; see the notes after the results.", "structure": {"cell": {"a": 5.124, "b": 8.726, "c": 5.053, "beta": 110.35}, "sites": [["Li", "2a", 0, 0, 0], ["Li", "2a", 0, 0.3208, 0], ["Li", "2a", 0, 0.6697, 0], ["Li", "2b", 0, 0.168, 0.5], ["Ge", "2b", 0, 0.4962, 0.5], ["Ir", "2b", 0, 0.8342, 0.5], ["O", "4c", 0.2241, 0.657, 0.7272], ["O", "4c", 0.2348, 0.4892, 0.2756], ["O", "4c", 0.2397, 0.3451, 0.7297]], "relaxed_in": "r²SCAN", "starting_structure": "a calculated one from the Open Quantum Materials Database"}, "values": {"filled_shells": {"Ge 4s": {"electrons_per_atom": 0.6, "centre_eV": -8.49, "lower_mark_eV": -9.1, "upper_mark_eV": -3.1}, "Ge 4p": {"electrons_per_atom": 0.9, "centre_eV": -6.16, "lower_mark_eV": -7.2, "upper_mark_eV": -3.4}, "Ir 5d": {"electrons_per_atom": 6.8, "centre_eV": -3.44, "lower_mark_eV": -7.0, "upper_mark_eV": -0.3}, "O 2p": {"electrons_per_atom": 5.1, "centre_eV": -4.16, "lower_mark_eV": -7.0, "upper_mark_eV": -2.0}}, "shares_within_0.3_eV_of_the_valence_band_top_percent": {"Ir 5d": 59, "O 2p": 38, "Ge 4p": 1, "the rest": 2}, "shares_within_0.3_eV_of_the_conduction_band_bottom_percent": {"Ir 5d": 63, "O 2p": 34, "Ge 4p": 1, "the rest": 2}, "shares_of_the_highest_filled_state_percent": {"Ir 5d": 54, "O 2p": 44, "Ge 4p": 1, "the rest": 1}, "shares_of_the_lowest_empty_state_percent": {"Ir 5d": 63, "O 2p": 33, "Ge 4s": 1, "the rest": 3}}, "ground_state": {"method": "r²SCAN", "program": "our DFT code", "energy_above_hull_meV_per_atom": 17, "magnetic_order": "antiferromagnetic"}, "notes_on_the_results": {"notes": ["The remaining notes are on the crystal's structure and ground state.", "Without a U, the gap in r²SCAN of a compound with moments on an open d shell can be several times too narrow."]}, "run_times": {"this_property": ["Our DFT code, r²SCAN single point with density of states (24 atoms, 147 k-points, 1,014-point k-mesh for the density of states, spin-polarised): 2.1 min on 16 vCPUs (Intel Xeon)."]}}